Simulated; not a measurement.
{"formula": "YB4", "space_group": "P4/mbm", "property": "relaxed structure and ground state", "method": {"name": "vdW-DF-cx", "program": "VASP 6.6.1", "in_general": "The crystal is relaxed with density functional theory in VASP, a plane-wave PAW code, using vdW-DF-cx, a nonlocal van der Waals functional, with spin. DFT starts from a learned potential's guess (PET-MAD or PET-OMat) where that lies near the starting structure, and from the starting structure too where the guess goes far. A few collinear magnetic orders are tried wherever a moment survives, and the relaxation keeps the starting symmetry unless such an order lowers it. All this is at 0 K, for perfectly ordered crystals, without zero-point energy, spin–orbit coupling or a Hubbard U. VASP gives the energies, forces and stresses, and our own optimiser moves the atoms and the cell, with the stress corrected for the finite cutoff."}, "values": {"volume_Å3_per_atom": 10.08, "density_g_per_cm3": 4.35, "formation_energy_eV_per_atom": -0.638, "band_gap_eV": 0.0, "magnetic_order": "none"}, "structure": {"cell": {"a": 7.093, "c": 4.006}, "sites": [["Y", "4g", 0.1842, 0.6842, 0], ["B", "4e", 0, 0, 0.2027], ["B", "4h", 0.4133, 0.9133, 0.5], ["B", "8j", 0.0384, 0.1768, 0.5]], "relaxed_in": "vdW-DF-cx", "starting_structure": "a calculated one from the Materials Project", "before_relaxation": {"space_group": "P4/mbm", "cell": {"a": 7.104, "c": 4.019}, "sites": [["Y", "4g", 0.1823, 0.6823, 0], ["B", "4e", 0, 0, 0.203], ["B", "4h", 0.4128, 0.9128, 0.5], ["B", "8j", 0.0383, 0.1758, 0.5]]}}, "notes_on_the_results": {"notes": ["Relaxed YB₄: space group P4/mbm, 20 atoms in the primitive cell, 10.08 Å³ per atom, 4.35 g/cm³", "Neighbours: Y has 18 B at 2.72 to 3.05 Å and 5 Y (4 at 3.67 and 1 at 3.70 Å). B1 has 5 B (1 at 1.62 and 4 at 1.75 Å) and 4 Y at 2.72 Å. B2 has 3 B (2 at 1.71 and 1 at 1.74 Å) and 6 Y (4 at 2.86 and 2 at 3.05 Å). B3 has 5 B (1 at 1.71, 2 at 1.75 and 2 at 1.82 Å) and 4 Y (2 at 2.73 and 2 at 2.81 Å).", "Formation energy: −0.638 eV per atom, from hcp Y (space group P6_3/mmc) and α-rhombohedral B (space group R-3m).", "Magnetism: no moments survive from a start with parallel spins.", "Band gap (vdW-DF-cx): none, so it is a metal. Its electrons could fill whole bands, but these overlap the next by at least 0.76 eV. The density of states at the Fermi level, averaged over about 0.1 eV, is 0.11 per eV per atom."]}, "run_times": {"this_calculation": ["VASP, vdW-DF-cx single point, 2 runs (20 atoms): 1.9 min (216 k-points) and 8.1 min (24 k-points, spin-polarised, light settings) on 32 vCPUs.", "The learned potential PET-OMat, finite-difference Hessian to precondition DFT's relaxation, 2 runs (20 atoms): 8 to 9 s each on 4 vCPUs (Intel Xeon).", "VASP, vdW-DF-cx relaxation, 2 runs (20 atoms): 5.1 min (90 k-points, 9 steps) and 5.7 min (216 k-points, 5 steps) on 32 vCPUs (Intel Xeon).", "VASP, vdW-DF-cx single point with band energies (20 atoms, 216 k-points, bands at 69 k-points): 2.8 min on 32 vCPUs (AMD EPYC).", "Together these used 13 vCPU-hours."]}}